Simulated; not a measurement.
{"formula": "ZrSe2", "space_group": "P-3m1", "property": "the electronic and static permittivities, Born charges and optical vibrations at Γ", "method": {"name": "the dielectric response, starting from the crystal as relaxed in PBE", "program": "our DFT code", "run_in": "PBE", "as_run": ["Our DFT code calculated the response to a field and the vibrations at Γ by perturbation theory in PBE, for the relaxed crystal. The k-mesh may be coarse for the vibrations. It wasn't refined further, since a small error in their forces would change the static permittivity by under 4%."], "by_quantity": ["birefringence: PBE, of the electrons alone, at long wavelengths; in size", "refractive index: PBE, of the electrons alone, at long wavelengths"], "in_general": "Perturbation theory gives the electronic permittivity and, except in most magnets, the Born charges. Where it can't take the ground state's functional, another stands in. Harmonic vibrations give the ions' part. Against measurements, r²SCAN's electronic permittivity was typically 5% off (HSE06's 2%), at worst 31% high or 66% low, and the top frequency 3%. Across 120 crystals, r²SCAN's static permittivity was typically 4% off below 20, and 21% above. Our DFT code gives the electrons' response and force constants. A repeat uses VASP. Our own scripts take slopes where runs give only forces or Berry phases, impose symmetry and sum rules, find the modes, and apply Gonze and Lee's formulas.", "caveats": ["In our tests r²SCAN's ε∞ was 7% above measurement in GaAs, but 29% in Cu₂O, whose band edge has d states."]}, "notes": ["Our DFT code calculated the response to a field and the vibrations at Γ by perturbation theory in PBE, for the relaxed crystal. The k-mesh may be coarse for the vibrations. It wasn't refined further, since a small error in their forces would change the static permittivity by under 4%."], "caution": "Some of these results are doubtful; see the notes after them.", "values": {"electronic_permittivity": 11.03, "static_permittivity": 57.4, "refractive_index": 3.321, "birefringence": 1.62, "lowest_optical_vibration_at_Γ_in_cm⁻¹": 91, "highest_vibration_at_Γ_without_the_longitudinal_shift_in_cm⁻¹": 241, "highest_vibration_at_Γ_with_the_longitudinal_shift_in_cm⁻¹": 249}, "structure": {"cell": {"a": 3.798, "c": 6.891}, "sites": [["Zr", "1a", 0, 0, 0], ["Se", "2d", "1/3", "2/3", 0.2298]], "relaxed_in": "PBE", "starting_structure": "a calculated one from the Materials Project"}, "notes_on_the_results": {"notes": ["Electronic permittivity ε∞, with the ions held: 14.22 in the plane of a and b and 4.63 along c, with a mean of 11.03. Well below the gap and above the vibrations, the mean gives a refractive index of 3.321, and the birefringence is 1.620, with the lower index for a field along c. In PBE, whose gaps are usually too narrow, the least direct gap is only 1.11 eV, so the index and the figures that follow from it may be too large. In our tests r²SCAN's ε∞ was 7% above measurement in GaAs, but 29% in Cu₂O, whose band edge has d states.", "Born charges in e, as means over directions: Zr +5.52 (principal values +1.39, +7.59 and +7.59), Se −2.76 (principal values −3.79, −3.79 and −0.70).", "Static permittivity, with the ions free and the cell held: 83.6 in the plane of a and b and 4.96 along c, with a mean of 57.4. Of the 46.4 that the ions add to the mean, 46.2 comes from the vibration at 91 cm⁻¹ (kinetic energy 63% Zr and 37% Se). The polar vibrations' mean frequency, weighted by what each adds and taken over inverse squares, is 91 cm⁻¹.", "Optical vibrations at Γ, without the longitudinal shift, in cm⁻¹: 91* (×2), 139 (×2), 183, 241*. Those marked * are infrared-active. The lowest one's kinetic energy is 63% Zr and 37% Se, and the highest one's 63% Zr and 37% Se. With the field that a long polar wave brings, the highest frequency in any direction is 249 cm⁻¹."], "on_the_method": {"caveats": ["In PBE, whose gaps are usually too narrow, the least direct gap is only 1.11 eV, so the index and the figures that follow from it may be too large."]}}, "run_times": {"this_calculation": ["Our DFT code, PBE DFPT Γ-point phonons, permittivity and Born charges with their ground state (3 atoms, 320 k-points, 2,048-point k-mesh for the field's response in a reduced basis): 2.6 min on 4 vCPUs (Intel Xeon)."]}}